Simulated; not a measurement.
{"formula": "CuFeCr2O7", "space_group": "P1", "property": "electric field gradients and quadrupole couplings", "method": {"name": "r²SCAN+U (U = 3 eV on Cu, 2.5 eV on Fe and 1 eV on Cr)", "program": "dft", "known_error": "In our tests on 74 crystals, none a known magnet or with a U, 83 quadrupole couplings lay typically 10% from the measured ones, but small ones can be far off, and in four salts with nearly degenerate d orbitals Fe's Mössbauer splittings were mostly 1.6 to 3 times too large."}, "notes": ["The gradients are for atoms at rest. Vzz is the tensor's principal value of largest size. A coupling is the size of eQVzz/h, for the isotope's tabulated quadrupole moment Q (Stone, IAEA, INDC(NDS)-0833, 2021). A site's number counts its element's sites in the structure's order.", "The gradients are those of the magnetic state, whose order, uneven filling of the orbitals or slight distortion can give a site a gradient or an asymmetry that the structure's symmetry forbids. Where it makes a site's atoms differ, the largest is given. An NQR line leaves out the hyperfine field of that order, which would split it.", "The remaining notes are on the crystal's structure and ground state.", "In our tests on ten oxides and oxychlorides of divalent Cu, the gap in r²SCAN with a U missed measured ones by 0.4 eV on average, and was from 1.0 too narrow to 0.4 too wide.", "r²SCAN+U can choose the wrong magnetic order, or give one to a crystal that really has none.", "Where Cu is beyond divalent, the gap and the moments can be false: r²SCAN with a U gave both to LaCuO₃, whose films are paramagnetic metals (Wang et al., arXiv:2504.07369, 2025)."], "caution": "Some of these results are doubtful; see the notes after them.", "structure": {"cell": {"a": 4.988, "b": 5.245, "c": 5.285, "alpha": 105.17, "beta": 98.37, "gamma": 99.33}, "sites": [["Cu", "1a", 0, 0, 0], ["Fe", "1a", 0.0999, 0.5934, 0.3598], ["Cr", "1a", 0.4987, 0.4516, 0.8897], ["Cr", "1a", 0.7003, -0.0166, 0.4333], ["O", "1a", 0.2482, 0.3414, 0.0482], ["O", "1a", 0.3588, 0.585, 0.6672], ["O", "1a", 0.3493, 0.8724, 0.2856], ["O", "1a", 0.6387, 0.191, 0.7609], ["O", "1a", 0.787, 0.6969, 0.1069], ["O", "1a", 0.8799, 0.2259, 0.3157], ["O", "1a", 0.9189, 0.829, 0.6146]], "relaxed_in": "r²SCAN+U (U = 3 eV on Cu, 2.5 eV on Fe and 1 eV on Cr)", "starting_structure": "a calculated one from the Open Quantum Materials Database"}, "values": {"sites": {"Cu": {"Vzz_1e21_V_per_m2": -15.6, "asymmetry": 0.52, "Vzz_axis": "at 84° to its shortest bond (to O)", "isotope": "63Cu", "quadrupole_coupling_size_MHz": 83.1, "highest_NQR_line_MHz": 43.4}, "Fe": {"Vzz_1e21_V_per_m2": -4.39, "asymmetry": 0.64}, "Cr1": {"Vzz_1e21_V_per_m2": 5.42, "asymmetry": 0.71, "isotope": "53Cr", "quadrupole_coupling_size_MHz": 19.7, "highest_NQR_line_MHz": 10.6}, "Cr2": {"Vzz_1e21_V_per_m2": 4.58, "asymmetry": 0.12, "isotope": "53Cr", "quadrupole_coupling_size_MHz": 16.6, "highest_NQR_line_MHz": 8.32}, "O1": {"Vzz_1e21_V_per_m2": 4.75, "asymmetry": 0.67, "isotope": "17O", "quadrupole_coupling_size_MHz": 2.94, "highest_NQR_line_MHz": 0.82}, "O2": {"Vzz_1e21_V_per_m2": 4.63, "asymmetry": 0.95, "isotope": "17O", "quadrupole_coupling_size_MHz": 2.87, "highest_NQR_line_MHz": 0.765}, "O3": {"Vzz_1e21_V_per_m2": -6.11, "asymmetry": 0.55, "isotope": "17O", "quadrupole_coupling_size_MHz": 3.78, "highest_NQR_line_MHz": 1.08}, "O4": {"Vzz_1e21_V_per_m2": -4.96, "asymmetry": 0.66, "isotope": "17O", "quadrupole_coupling_size_MHz": 3.07, "highest_NQR_line_MHz": 0.859}, "O5": {"Vzz_1e21_V_per_m2": 4.18, "asymmetry": 0.25, "isotope": "17O", "quadrupole_coupling_size_MHz": 2.59, "highest_NQR_line_MHz": 0.766}, "O6": {"Vzz_1e21_V_per_m2": 4.16, "asymmetry": 0.76, "isotope": "17O", "quadrupole_coupling_size_MHz": 2.58, "highest_NQR_line_MHz": 0.709}, "O7": {"Vzz_1e21_V_per_m2": -4.09, "asymmetry": 0.73, "isotope": "17O", "quadrupole_coupling_size_MHz": 2.53, "highest_NQR_line_MHz": 0.699}}}, "ground_state": {"method": "r²SCAN+U", "program": "dft", "energy_above_hull_meV_per_atom": 91, "magnetic_order": "ferrimagnetic"}, "notes_on_the_results": {"notes": ["By Löwdin's projections, Cu's d orbitals hold 9.29 electrons, and dxy + dx²−y² − (dxz + dyz)/2 − dz² is −0.60, with z along the axis of Vzz. These counts move charge from anions to cations, so they compare only between sites with like neighbours, and to about 0.03 electron. A positive imbalance makes Vzz more positive, but uneven p orbitals, which aren't counted, often outweigh it.", "Where the asymmetry is near 1, Vzz's sign and axis say little.", "The remaining notes are on the crystal's structure and ground state.", "The crystal's relaxation moved far from the starting structure.", "The electrons with a U may settle in several states, and this is the lowest that a search found in this cell."]}, "run_times": {"this_property": ["r²SCAN+U single point with electric field gradients (11 atoms, 336 k-points, spin-polarised): 70 s on 16 vCPUs (AMD EPYC).", "r²SCAN+U single point (11 atoms, 336 k-points, spin-polarised): 84 s on 16 vCPUs (AMD EPYC).", "Together these used 41 vCPU-minutes."]}}